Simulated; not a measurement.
{"formula": "V2AlC", "space_group": "P6_3/mmc", "property": "the elastic constants, and the bulk, shear and Young's moduli", "method": {"name": "small strains, starting from the crystal as relaxed in vdW-DF2", "program": "VASP 6.6.1", "run_in": "vdW-DF2", "as_run": ["VASP strained the relaxed crystal, in vdW-DF2."], "in_general": "The cell is strained slightly along each independent direction, its atoms are relaxed, and the elastic constants are read from the stresses, in the ground state's own method and magnetic order. The moduli are Hill's means for a dense polycrystal at 0 K. They say how a perfect crystal gives at first, and nothing of when it yields or breaks. Our DFT code, VASP or ABINIT gives the forces and stresses, and our own scripts fit the constants to them. Outside our DFT code they also relax the atoms, and they correct VASP's stress for its cutoff."}, "notes": ["VASP strained the relaxed crystal, in vdW-DF2."], "structure": {"cell": {"a": 2.955, "c": 13.246}, "sites": [["V", "4f", "1/3", "2/3", 0.5863], ["Al", "2c", "1/3", "2/3", 0.25], ["C", "2a", 0, 0, 0]], "relaxed_in": "vdW-DF2", "starting_structure": "a calculated one from the Materials Project"}, "values": {"bulk_modulus_in_GPa": 154, "shear_modulus_in_GPa": 115, "Young's_modulus_in_GPa": 276}, "notes_on_the_results": {"notes": ["Elastic constants in GPa (atoms relaxed under strains of about 2%, x along a and y in the plane of a and b): C₁₁ = 289, C₁₂ = 64.0, C₁₃ = 97.4, C₃₃ = 290, C₄₄ = 132.", "A polycrystal, by Hill's mean: bulk modulus 154 GPa, shear modulus 115 GPa, Young's modulus 276 GPa, Poisson's ratio 0.20."]}, "run_times": {"this_calculation": ["The learned potential PET-OMat, finite-difference Hessian to precondition DFT's relaxation, 4 runs (8 atoms): 9 to 10 s each on 4 vCPUs (AMD EPYC), summing to 38 s.", "VASP, vdW-DF2 relaxation in a fixed cell for the elastic constants, 4 runs (8 atoms, 2,645 k-points, 3 steps): 5.5 to 27 min each on 16 vCPUs, summing to 61 min.", "Together these used 16 vCPU-hours."]}}